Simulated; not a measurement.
{"formula": "Rb2HfS4", "space_group": "Pbca", "property": "orbital make-up of the electronic states", "method": {"name": "r²SCAN+rVV10, with Löwdin's projections of the states", "program": "our DFT code", "known_error": "In our tests on 61 crystals, our DFT code and VASP agreed within 0.05 eV on a centre and 1 point on a share nine times in ten, but another choice of orbitals often changes a share by 10 to 60% of itself, and typically moves a centre by 0.1 eV, or by 0.3 for an early metal's d and 0.7 for a metal's p."}, "notes": ["Our DFT code projects the states on free atoms' orbitals, made orthogonal by Löwdin's method, and our own script averages over energy, so counts and shares are approximate.", "A shell's centre is the mean energy of the middle 80% of its filled states, over all its element's atoms, and its marks are the means around their 10% and 90% points. Its count includes its share of the bonds, so a formally empty shell has one too.", "Energies are from the valence-band top, and states are counted down to −17 eV. A shell may have gaps between its marks, so its centre is a mean and needn't be a level. Weight in a distant band can pull a mark far out, and the centre too.", "The shares of the highest filled and the lowest empty state are means over any states that are degenerate with them. Those within 0.3 eV can differ, since a flatter band nearby can outweigh that state.", "The rest of the states lies in shells that aren't named, such as most elements' outer s, or in no orbital, as between the atoms. Most metals' empty p shells aren't projected on, so their neighbours' counts and shares take in part of that weight.", "These states are calculated without spin–orbit coupling, which would split Hf 5d and Rb 4p.", "The remaining notes are on the crystal's structure and ground state.", "The gap in r²SCAN+rVV10 is typically 20 to 30% too narrow, by our tests."], "structure": {"cell": {"a": 6.682, "b": 23.463, "c": 9.757}, "sites": [["Rb", "8c", 0.0405, 0.1977, 0.069], ["Rb", "8c", 0.1915, 0.5346, 0.3556], ["Hf", "8c", 0.0333, 0.1317, 0.673], ["S", "8c", 0.0463, 0.1593, 0.4167], ["S", "8c", 0.1308, 0.587, 0.0394], ["S", "8c", 0.1512, 0.5688, 0.6674], ["S", "8c", 0.2323, 0.7033, 0.7708]], "relaxed_in": "r²SCAN+rVV10", "starting_structure": "a calculated one from the Materials Project"}, "values": {"filled_shells": {"Rb 4p": {"electrons_per_atom": 6.0, "centre_eV": -10.47, "lower_mark_eV": -11.0, "upper_mark_eV": -10.2}, "Hf 5d": {"electrons_per_atom": 2.6, "centre_eV": null, "lower_mark_eV": null, "upper_mark_eV": -1.4}, "S 3p": {"electrons_per_atom": 4.7, "centre_eV": -2.31, "lower_mark_eV": -4.6, "upper_mark_eV": -0.5}}, "shares_within_0.3_eV_of_the_valence_band_top_percent": {"S 3p": 94, "Hf 5d": 3, "the rest": 3}, "shares_within_0.3_eV_of_the_conduction_band_bottom_percent": {"Hf 5d": 42, "S 3p": 38, "the rest": 20}, "shares_of_the_highest_filled_state_percent": {"S 3p": 93, "Hf 5d": 5, "the rest": 3}, "shares_of_the_lowest_empty_state_percent": {"Hf 5d": 46, "S 3p": 30, "the rest": 24}}, "ground_state": {"method": "r²SCAN+rVV10", "program": "our DFT code", "energy_above_hull_meV_per_atom": 0, "magnetic_order": "none"}, "notes_on_the_results": {"notes": ["Part of Hf 5d lies far down, among the s bands, which pull its lower mark down to −11.5 eV, and can pull its centre too, which comes out at −3.51 eV, so neither is given as a value.", "The highest energy at which Rb 4p holds most of the states is −10.01 eV, and the next band begins 5.35 eV above that."]}, "run_times": {"this_property": ["Our DFT code, r²SCAN+rVV10 single point with density of states (56 atoms, 36 k-points, 162-point k-mesh for the density of states): 8.8 min on 16 vCPUs (Intel Xeon)."]}}